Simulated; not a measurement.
{"formula": "Rb2AgNbSe4", "space_group": "Fddd", "property": "Raman spectrum", "method": {"name": "harmonic modes at Γ, from force constants by displacements in r²SCAN+rVV10, and Born charges and Raman tensors by perturbation theory in r²SCAN, with Placzek's formula for a powder's areas at 532 nm and 300 K, off resonance", "program": "The DFT code, with our own scripts for the modes, their symmetries and their areas", "known_error": "In our tests on 40 insulators, half of 110 measured Raman lines were met within 1.4%, and nine in ten within 7%; the line of largest area was the one that is measured strongest in 8 of 10 crystals (whose spectra we took from memory), and no efficiency was set against a measured one."}, "notes": ["Strongest means of largest area. Widths aren't calculated, and a narrow line may stand taller.", "Only a few kinds of bond are examined in naming a mode's motion, so it may also stretch others.", "The remaining notes are on the crystal's structure and ground state.", "r²SCAN+rVV10 puts Cu's and Ag's filled d levels too high, so such a compound's gap is typically 0.6 to 1.1 eV too narrow, and can close."], "caution": "Some of these results are doubtful; see the notes after them.", "values": {"lines_allowed_by_symmetry": 24, "strongest_line_cm-1": 247, "strongest_line_percent_of_area": 40, "strongest_line_efficiency_1e-9_per_cm_per_sr": 1400, "total_efficiency_1e-9_per_cm_per_sr": 3500, "lines": [{"frequency_cm-1": 20, "symmetry": "B3g", "area_percent_of_strongest": null, "kinetic_energy_and_motion": "Rb 55%, Se 45%"}, {"frequency_cm-1": 22, "symmetry": "B2g", "area_percent_of_strongest": null, "kinetic_energy_and_motion": "Se 48%, Ag 27%"}, {"frequency_cm-1": 26, "symmetry": "B3g", "area_percent_of_strongest": null, "kinetic_energy_and_motion": "Se 52%, Ag 20%, Nb 16%"}, {"frequency_cm-1": 39, "symmetry": "B1g", "area_percent_of_strongest": null, "kinetic_energy_and_motion": "Ag 62%, Se 32%"}, {"frequency_cm-1": 48, "symmetry": "B2g", "area_percent_of_strongest": null, "kinetic_energy_and_motion": "Rb 79%"}, {"frequency_cm-1": 62, "symmetry": "B2g", "area_percent_of_strongest": 5, "kinetic_energy_and_motion": "Se 44%, Ag 29%, Rb 19%"}, {"frequency_cm-1": 66, "symmetry": "B1g", "area_percent_of_strongest": 11, "kinetic_energy_and_motion": "Se 57%, Rb 24%"}, {"frequency_cm-1": 68, "symmetry": "B3g", "area_percent_of_strongest": 3, "kinetic_energy_and_motion": "Se 55%, Rb 44%"}, {"frequency_cm-1": 69, "symmetry": "Ag", "area_percent_of_strongest": 4, "kinetic_energy_and_motion": "Rb 86%"}, {"frequency_cm-1": 73, "symmetry": "B1g", "area_percent_of_strongest": 1, "kinetic_energy_and_motion": "Rb 75%, Se 20%"}, {"frequency_cm-1": 84, "symmetry": "B3g", "area_percent_of_strongest": "<1", "kinetic_energy_and_motion": "Rb 87%"}, {"frequency_cm-1": 85, "symmetry": "B2g", "area_percent_of_strongest": "<1", "kinetic_energy_and_motion": "Rb 86%"}, {"frequency_cm-1": 107, "symmetry": "Ag", "area_percent_of_strongest": 49, "kinetic_energy_and_motion": "Se 86%"}, {"frequency_cm-1": 108, "symmetry": "B1g", "area_percent_of_strongest": 16, "kinetic_energy_and_motion": "Se 75%, Nb 22%"}, {"frequency_cm-1": 116, "symmetry": "B2g", "area_percent_of_strongest": 11, "kinetic_energy_and_motion": "Se 77%, Nb 19%"}, {"frequency_cm-1": 124, "symmetry": "B3g", "area_percent_of_strongest": 10, "kinetic_energy_and_motion": "Ag 52%, Se 36%"}, {"frequency_cm-1": 137, "symmetry": "B1g", "area_percent_of_strongest": "<1", "kinetic_energy_and_motion": "Se 73%, Ag 27%"}, {"frequency_cm-1": 140, "symmetry": "B2g", "area_percent_of_strongest": 1, "kinetic_energy_and_motion": "Se 71%, Ag 27%"}, {"frequency_cm-1": 153, "symmetry": "Ag", "area_percent_of_strongest": 27, "kinetic_energy_and_motion": "Se 100%"}, {"frequency_cm-1": 172, "symmetry": "B3g", "area_percent_of_strongest": 7, "kinetic_energy_and_motion": "Se 72%, Ag 20%"}, {"frequency_cm-1": 247, "symmetry": "Ag", "area_percent_of_strongest": 100, "kinetic_energy_and_motion": "Se 100%; stretches Nb–Se"}, {"frequency_cm-1": 311, "symmetry": "B3g", "area_percent_of_strongest": 2, "kinetic_energy_and_motion": "Nb 62%, Se 37%; stretches Nb–Se"}, {"frequency_cm-1": 317, "symmetry": "B2g", "area_percent_of_strongest": 2, "kinetic_energy_and_motion": "Nb 59%, Se 41%; stretches Nb–Se"}, {"frequency_cm-1": 322, "symmetry": "B1g", "area_percent_of_strongest": 3, "kinetic_energy_and_motion": "Nb 56%, Se 43%; stretches Nb–Se"}], "optical_modes_by_where_symmetry_allows_them": {"Raman": "4Ag + 6B1g + 7B2g + 7B3g", "infrared": "5B1u + 6B2u + 6B3u", "neither Raman nor infrared": "4Au"}, "mean_electronic_permittivity": 4.59}, "structure": {"origin_choice": 2, "cell": {"a": 6.072, "b": 13.82, "c": 24.089}, "sites": [["Rb", "16g", 0.125, 0.125, 0.4435], ["Ag", "8a", 0.125, 0.125, 0.125], ["Nb", "8b", 0.125, 0.125, 0.625], ["Se", "32h", 0.0959, 0.2712, 0.9338]], "relaxed_in": "r²SCAN+rVV10", "starting_structure": "a measured one from the Crystallography Open Database"}, "ground_state": {"method": "r²SCAN+rVV10", "program": "dft", "energy_above_hull_meV_per_atom": 0, "magnetic_order": "none"}, "notes_on_the_results": {"notes": ["Its lines under 50 cm⁻¹ aren't counted among the strongest, in the shares or in the efficiencies. They lie close to the laser's own line, and their areas go nearly as the inverse square of an unsure frequency. As calculated, and in percent of the strongest line above 50 cm⁻¹, those areas are 3 at 20, 6 at 22, 23 at 26, under 1 at 39 and under 1 at 48 cm⁻¹.", "In the vibration at 247 cm⁻¹, with the largest move of an atom taken as 0.1 Å, the first-order changes of length include +0.10 Å for Nb–Se (2.42 Å long), +0.04 Å for Ag–Se (2.63 Å long) and −0.07 to +0.02 Å for Rb–Se (3.51 to 3.80 Å long, and changing most at 3.80).", "With a least direct gap of only 2.08 eV in r²SCAN+rVV10, the Raman strengths are rough, and in our test a gap of 1.2 eV gave ZnO the wrong strongest line. They grow fast as a gap narrows, so any error in the gap shows in them, and a laser of 2.33 eV that is near the real gap, or above it, gives other strengths, by resonance.", "A separate calculation of its harmonic spectrum, by frozen waves, found no imaginary mode at its own wavevectors."]}, "run_times": {"this_property": ["r²SCAN+rVV10 finite-difference Γ-point phonons with their ground state (16 atoms, 48 k-points): 91 s on 16 vCPUs (AMD EPYC).", "r²SCAN DFPT permittivity and Born charges with their ground state (16 atoms, 48 k-points, further k-points of its own for the field's response): 34 s on 16 vCPUs (Intel Xeon).", "r²SCAN DFPT Raman tensors and χ⁽²⁾ with their ground state (16 atoms, 24 k-points, further k-points of its own for the field's response): 74 s on 16 vCPUs (AMD EPYC).", "Together these used 53 vCPU-minutes."]}}